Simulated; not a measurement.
{"formula": "MnFeSi2O6", "space_group": "C2/c", "property": "Bader charges", "method": {"name": "r²SCAN+U (U = 1.7 eV on Mn and 2.5 eV on Fe), with Bader's analysis of the density", "program": "our DFT code", "known_error": "In our tests on over 100 crystals, our DFT code's and VASP's mean charges of an element differed by 0.01 e in the median, and by about 0.3 e at most, in perchlorates, where our DFT code's match a calculation with all the electrons."}, "notes": ["Sites are numbered by element in the order of the structure's list, and are given only where an element's atoms differ by 0.05 e or more.", "A Bader charge is not an oxidation state: in a salt it's usually smaller, and in an alloy it also counts how the atoms share the space.", "Our own script averages the atoms' charges, and gives any maximum of the density on a bond between two like atoms of a non-metal or metalloid to those atoms.", "The remaining notes are on the crystal's structure and ground state.", "In our tests on oxides, the gap in r²SCAN with a U missed measured ones by 0.5 eV on average, and was about as often too wide as too narrow.", "r²SCAN+U can choose the wrong magnetic order, or give one to a crystal that really has none."], "caution": "The crystal's structure or ground state is in some doubt; see the notes after the results.", "structure": {"cell": {"a": 9.852, "b": 9.311, "c": 5.318, "beta": 109.41}, "sites": [["Mn", "4e", 0, 0.1013, 0.25], ["Fe", "4e", 0, 0.7487, 0.25], ["Si", "8f", 0.1992, 0.4157, 0.2313], ["O", "8f", 0.1213, 0.2646, 0.1258], ["O", "8f", 0.1261, 0.0875, 0.6613], ["O", "8f", 0.1464, 0.5265, 0.9754]], "relaxed_in": "r²SCAN+U (U = 1.7 eV on Mn and 2.5 eV on Fe)", "starting_structure": "a calculated one from the Alexandria database"}, "values": {"mean_charges_e": {"Mn": 1.58, "Fe": 1.47, "Si": 3.33, "O": -1.62}, "charges_of_unlike_sites_e": {"O1": -1.57, "O2": -1.59, "O3": -1.69}, "mean_basin_volumes_Å3": {"Mn": 9.8, "Fe": 11.5, "Si": 2.8, "O": 14.7}}, "ground_state": {"method": "r²SCAN+U", "program": "our DFT code", "energy_above_hull_meV_per_atom": 3, "magnetic_order": "antiferromagnetic"}, "notes_on_the_results": {"notes": ["The remaining notes are on the crystal's structure and ground state.", "The crystal's relaxation moved far from the starting structure."]}, "run_times": {"this_property": ["Our DFT code, r²SCAN+U single point with Bader charges (20 atoms, 168 k-points, spin-polarised): 47 s on 16 vCPUs (AMD EPYC)."]}}